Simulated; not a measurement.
{"formula": "BaW2TeO9", "space_group": "P2_1", "property": "point defect", "of": {"defect": "Te vacancy"}, "method": {"name": "HSE06 supercell at one k-point, with the atoms held where r²SCAN left them after a search in PBEsol, and corrected for its size", "program": "VASP 6.6.1, with our DFT code for the band gap and the permittivities, and pydefect 0.10.1 for the correction"}, "notes": ["Charges from +4 to −4 were calculated, in a supercell of 104 atoms whose images lie 11.6 Å apart. There, at one mean-value k-point, away from Γ, VASP relaxed 67 defect structures with PBEsol, and then, with r²SCAN, the best at each charge that the defect held. A relaxation stops, often at its first step in the second functional, once it is predicted to gain under 4 meV more in the first or 8 meV in the second, and that gain is counted. One that runs out of steps may have up to 50 meV left. The size correction (after Kumagai and Oba) uses a static permittivity of 13 to 23 by axis.", "Each charge's spin was chosen at a k-point that splits degenerate levels, and in PBEsol unless another came close there, so a higher one may be the true one. Only the nearest neighbours are listed, so longer bonds may be left out.", "In such a compound of W, HSE06's gap may be too wide as well as too narrow, and the levels' depths err with it.", "The remaining notes are on the crystal's structure and ground state.", "A real form can lie above another if it is made at high pressure or temperature. DFT can also misrank two forms, as r²SCAN puts rutile above anatase, and hcp Co above bcc.", "In a wide-gap oxide of Ti, V, Nb, Ta, Mo or W, the gap in r²SCAN is typically 0 to 15% below the measured edge of absorption, by our tests."], "caution": "Some of these results are doubtful; see the notes after them.", "structure": {"cell": {"a": 5.518, "b": 7.471, "c": 8.914, "beta": 90.38}, "sites": [["Ba", "2a", 0.2339, 0, 0.4372], ["W", "2a", 0.2797, 0.5201, 0.2638], ["W", "2a", 0.2777, 0.6985, 0.8243], ["Te", "2a", 0.1231, 0.2588, 0.9134], ["O", "2a", 0.0117, 0.144, 0.7037], ["O", "2a", 0.0399, 0.4813, 0.8289], ["O", "2a", 0.0494, 0.3413, 0.1254], ["O", "2a", 0.2074, 0.6779, 0.0564], ["O", "2a", 0.2123, 0.7195, 0.6314], ["O", "2a", 0.2692, 0.3719, 0.416], ["O", "2a", 0.4668, 0.9047, 0.8562], ["O", "2a", 0.4826, 0.0463, 0.1712], ["O", "2a", 0.478, 0.6844, 0.3334]], "relaxed_in": "r²SCAN", "starting_structure": "a measured one from the Crystallography Open Database"}, "values": {"host_band_gap_eV": 4.61, "stable_charges": null, "transition_levels": [{"charges": "+3/+1", "above_valence_band_eV": null, "below_conduction_band_eV": null}, {"charges": "+1/0", "above_valence_band_eV": 1.35, "below_conduction_band_eV": 3.26}, {"charges": "0/-2", "above_valence_band_eV": 2.19, "below_conduction_band_eV": 2.42}, {"charges": "-2/-4", "above_valence_band_eV": 2.5, "below_conduction_band_eV": 2.11}]}, "ground_state": {"method": "r²SCAN", "program": "our DFT code", "energy_above_hull_meV_per_atom": 8, "magnetic_order": "none"}, "notes_on_the_results": {"notes": ["VASP then ran HSE06 on nine of the defect's structures and on the perfect cell, with the atoms held. Those are the states that were stable in r²SCAN or might become so, and the hybrid hasn't tested any other charge. The valence-band top is the perfect cell's highest level, moved by r²SCAN's step from its k-point to the true top, and the gap of 4.6 eV is HSE06's by our DFT code. These values leave out spin–orbit coupling, which narrows the ground state's gap by 0.08 eV.", "The study in r²SCAN has these doubts. At a charge of +3, but for the move of the valence-band top to HSE06's, holes are bound hardly more deeply than in the perfect crystal, if at all, and may lie on the host. So that charge isn't counted. The closed shell at a charge of +2 came out unstable beside a stable open one, from whose structure it wasn't started. So a lower form or spin of it may have been missed, and its energy and levels aren't settled. Whether a charge more positive than +2 is stable isn't known, since that turns on an energy that this method can't give. The hybrid ran only on its structures, so a level beside a charge of +3 and +2 isn't settled here either.", "As the Fermi level rises through the gap, the defect's charge seems to go from +3 to +1, then 0, then −2, then −4. (+3/+1) isn't settled, and came out 1.14 eV above the valence-band top and 3.47 eV below the conduction-band bottom. It takes more than one electron at once (negative U), and there the charge +2 lies 0.28 eV higher. (+1/0) lies 1.35 eV above the valence-band top and 3.26 eV below the conduction-band bottom. (0/−2) lies 2.19 eV above the valence-band top and 2.42 eV below the conduction-band bottom. It takes more than one electron at once (negative U), and there the charge −1 lies 0.49 eV higher. (−2/−4) lies 2.50 eV above the valence-band top and 2.11 eV below the conduction-band bottom. It takes more than one electron at once (negative U), and there the charge −3 lies 0.20 eV higher.", "Counting from the valence-band top, the study from r²SCAN's energies, in the same gap, has (+3/+1) at 1.09 eV; (+1/0) at 1.29 eV; (0/−2) at 2.08 eV; (−2/−4) at 2.37 eV. Not all of that study's levels are settled.", "At a charge of −4, its 4 nearest O (at first 1.88 to 2.14 Å away) move about 0.2 Å outwards. At a charge of −2, its 4 nearest O (at first 1.88 to 2.14 Å away) move by 0.1 to 0.7 Å outwards, and two O have formed a bond of 1.52 Å. At a charge of 0, with two unpaired electrons and 96% of the atoms' spin on two O, one O atom nearby moves 2.0 Å towards the site, and then has 2 W at 1.80 to 2.18 Å, while 2 other O atoms move 1.2 to 2.0 Å, and two O have formed a bond of 1.22 Å. At a charge of +1, with one unpaired electron and 86% of the atoms' spin on two O, one O atom nearby moves 2.7 Å, into the empty site, and then has 2 O at 1.33 to 1.39 Å, while 2 other O atoms move 2.1 to 2.5 Å. At a charge of +3, with one unpaired electron and 81% of the atoms' spin on two O, one O atom nearby moves 3.4 Å, into the empty site, and then has 1 O at 1.35 Å, while one other O atom moves 2.1 Å towards the site, and 4 atoms have between them formed 2 O–O bonds of 1.25 to 1.35 Å.", "At a charge of −1, HSE06 leaves a force of 1.4 eV/Å, net of any in the perfect cell, on an atom of a localised state that misses being stable by 0.49 eV, so that state might gain up to some tenths of an eV by relaxing.", "At a charge of 0 at least one starting structure didn't settle, or rearranged the whole cell, and is left out. At a charge of −2 or above, the vacancy's holes can bond the anions around it in many ways. So further starting structures brought those anions together, or moved one towards the empty site. The most promising new structures, if any, were also relaxed in r²SCAN, and count where it finds them clearly lower. A still lower one isn't ruled out.", "The remaining notes are on the crystal's structure and ground state.", "The crystal lies 8 meV per atom above another structure of this formula, in space group Pnma."], "on_the_method": {"known_error": "This sort of defect wasn't checked systematically, but donors' levels deeper than 0.1 eV were 0.3 eV from measured ones on average, and anion vacancies' 0.5 eV."}}, "run_times": {"this_property": ["Our DFT code, HSE06 single point with band energies (26 atoms, 16 k-points, bands at 5 k-points): 3.2 min on 16 vCPUs (AMD EPYC).", "Our DFT code, r²SCAN single point with band energies (26 atoms, 48 k-points, bands at 4 k-points): 15 s on 16 vCPUs (AMD EPYC).", "Our DFT code, r²SCAN DFPT Γ-point phonons, permittivity and Born charges with their ground state (26 atoms, 24 k-points, further k-points of its own for the field's response): 88 s on 16 vCPUs (AMD EPYC).", "pydefect, finite-size charge corrections, 72 runs: 2 to 4 s each on 4 vCPUs, summing to 2.9 min.", "Its runs, timed or not, include those on the perfect crystal, and the semilocal search for the defect's structures."]}}